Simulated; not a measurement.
{"conductor": "Rh (fcc)", "boundary": "Σ3 (111)[1-10] symmetric tilt boundary (the coherent twin)", "disorientation_deg": 60.0, "guest": "W", "series": ["The resistance that guests add to the Σ3 (111)[1-10] symmetric tilt boundary of Rh (fcc)", "The resistance that W adds to conductors' grain boundaries"], "method": "Landauer transmission at zero bias between two semi-infinite perfect crystals, from plane-wave PAW DFT in our DFT code, in r²SCAN, PBEsol and LAK (the meta-GGA of Lebeda, Aschebrock and Kümmel), all on one structure. The junction's potential comes from a slab of 69 atoms, with about 15 Å or more of each crystal, k-points that span 38 Å or more, a Gaussian smearing of 0.1 eV and no search for lower electronic states. Each crystal's potential comes from a bulk run of its own. The plane waves fade out smoothly around 450 eV in r²SCAN, 360 eV in PBEsol and 570 eV in LAK. The conductance per area, G, is averaged over the electrons' energies at 300 K, with the atoms at rest, and is summed over 894 inequivalent k-points in r²SCAN, which the program refined. With G₁ and G₂ the perfect crystals' ballistic conductances, the specific resistance is 1/G − (1/G₁ + 1/G₂)/2, a formula that takes the arriving electrons' directions to be randomised. 1 fΩ m² is 10⁻¹⁵ Ω m². Those sizes and methods are of the cell with 5.33 guests per nm². The clean boundary has the same cutoffs, in its own repeat.", "structure_found_by": "The clean boundary is flat, ordered and at 0 K. 3,485 trials on interatomic potentials, ranked by the learned potential PET-MAD, proposed its forms. r²SCAN relaxed the best in a periodic bicrystal, whose boundaries are about 13 Å apart, and this is the lowest that ended soundly, or the simplest that ties with it. It was then set between two perfect crystals at r²SCAN's lattice, which were held at the offset of that bicrystal's grains, and r²SCAN relaxed the 20 Å between them again, in a slab with about 7 Å or more of each. At 1.33 guests per nm², a learned potential proposed the guest's sites, r²SCAN relaxed 2 of them, and the lowest sound one was taken. Each denser cell starts from that site in a smaller repeat, with no new search, so it needn't be the lowest form at its coverage, and whether it would form wasn't calculated. Every cell was relaxed as a bicrystal with guests at one of its two boundaries, whose grains could part and slide, and then between perfect crystals as the clean one was. The guests are an ordered array, and not a random one. The dilute guest had no moment over 0.1 μB, so no cell has spin.", "tests": "On 15 ordered grain boundaries in 11 conductors, 25 Å of each crystal in the slab changed the resistance by at most 0.5%. Relaxing a region about 10 Å thicker around each of those boundaries changed its resistance by at most 2%. As a second code, SIESTA with TBtrans repeated 200 of our smaller ordered boundaries in PBEsol, on the same structures and by the same formula. Of those, 95 had a guest, and 183 were drawn at random. It gave no result on 2 more. Our DFT code's whole resistance differed from SIESTA's by a median 1.3%, and by at most 20%. In seven null tests, in which the guest was the host's own atom in a shaken supercell, the resistance came within 1.5% of the clean boundary's, and our margin for a real change is twice that. Without the refined run, what the guests add in the main method moved by a median 0.2% of the clean boundary's resistance, and by at most 3%, in 51 cells of 19 cases. A null test at copper's coherent twin was then 3.6% off, so without that run the margin is 7% at a boundary that reflects under a tenth.", "lab_check": "We found no usable measurement of what a known amount of an impurity adds to a boundary's resistance. On elemental metals' clean boundaries this method missed its lab check, as in earlier studies, since real polycrystals resisted up to several times as much.", "the_dilute_site": {"about": "In r²SCAN, PBEsol and RPBE, on r²SCAN's structures, scaled to each method's lattice, at a fixed length and at 0 K. A negative energy favours the boundary over the guest's lowest site in the bulk. In 20 tests, twice the area moved such an energy by about 0.04 eV on average (3 to 6% of the mean size), and by 0.2 eV at most. The lab check above isn't of these energies.", "sort": "in place of Rh", "distance_from_the_boundary's_plane_A": 2.17, "segregation_energy_eV": {"r²SCAN": -0.06, "PBEsol": -0.07, "RPBE": -0.05}}, "by_coverage": [{"guests_per_nm2": 1.33, "guests'_spacing_along_their_rows_and_between_those_A": [9.3, 8.1], "doubts": ["Some of these results are doubtful; see the notes after them."], "results": {"r²SCAN": {"specific_resistance_fOhm_m2": 0.136, "conductance_per_fOhm_m2": 1.7, "perfect_crystal's_ballistic_conductance_per_fOhm_m2": 2.21, "percent_of_channels_reflected": 23.1, "program's_estimate_of_the_k_sum's_error_in_the_conductance_percent": 0.6}, "PBEsol": {"specific_resistance_fOhm_m2": 0.138, "conductance_per_fOhm_m2": 1.687, "perfect_crystal's_ballistic_conductance_per_fOhm_m2": 2.2, "percent_of_channels_reflected": 23.3, "program's_estimate_of_the_k_sum's_error_in_the_conductance_percent": 0.7}, "LAK": {"specific_resistance_fOhm_m2": 0.132, "conductance_per_fOhm_m2": 1.729, "perfect_crystal's_ballistic_conductance_per_fOhm_m2": 2.24, "percent_of_channels_reflected": 22.8, "program's_estimate_of_the_k_sum's_error_in_the_conductance_percent": 0.6}}, "clean_boundary's_specific_resistance_fOhm_m2": {"r²SCAN": 0.0737, "PBEsol": 0.0779, "LAK": 0.0672}, "added_resistance_fOhm_m2": {"r²SCAN": 0.0625, "PBEsol": 0.06, "LAK": 0.0645}, "added_as_percent_of_the_clean": {"r²SCAN": 85, "PBEsol": 77, "LAK": 96}, "agreement": "All 3 methods with a value have it raise the resistance, by 77% to 96%.", "in_r²SCAN": {"guest's_neighbours_within_1.25_times_its_shortest_bonds_A": {"Rh": [2.66, 2.66, 2.66, 2.66, 2.66, 2.66, 2.66, 2.66, 2.66, 2.69, 2.69, 2.69]}, "widening_over_the_clean_boundary_A": 0.01, "grains'_slide_from_the_start_A": 0.0, "largest_change_in_a_distance_under_3.5_A_from_the_start_A": 0.0, "guest's_Bader_charge_e": 1.18}, "notes_on_the_results": {"doubts": ["In r²SCAN and PBEsol and LAK this cell or the clean one lacks the second, refined self-consistent run, so their difference is less sure."]}}, {"guests_per_nm2": 3.2, "guests'_spacing_along_their_rows_and_between_those_A": [4.7, 6.7], "doubts": ["Some of these results are doubtful; see the notes after them."], "results": {"r²SCAN": {"specific_resistance_fOhm_m2": 0.22, "conductance_per_fOhm_m2": 1.488, "perfect_crystal's_ballistic_conductance_per_fOhm_m2": 2.21, "percent_of_channels_reflected": 32.7, "program's_estimate_of_the_k_sum's_error_in_the_conductance_percent": 0.6}, "PBEsol": {"specific_resistance_fOhm_m2": 0.221, "conductance_per_fOhm_m2": 1.482, "perfect_crystal's_ballistic_conductance_per_fOhm_m2": 2.2, "percent_of_channels_reflected": 32.7, "program's_estimate_of_the_k_sum's_error_in_the_conductance_percent": 0.6}, "LAK": {"specific_resistance_fOhm_m2": 0.22, "conductance_per_fOhm_m2": 1.499, "perfect_crystal's_ballistic_conductance_per_fOhm_m2": 2.23, "percent_of_channels_reflected": 32.9, "program's_estimate_of_the_k_sum's_error_in_the_conductance_percent": 0.6}}, "clean_boundary's_specific_resistance_fOhm_m2": {"r²SCAN": 0.0737, "PBEsol": 0.0779, "LAK": 0.0672}, "added_resistance_fOhm_m2": {"r²SCAN": 0.146, "PBEsol": 0.143, "LAK": 0.152}, "added_as_percent_of_the_clean": {"r²SCAN": 198, "PBEsol": 183, "LAK": 227}, "agreement": "All 3 methods with a value have it raise the resistance, by 183% to 227%.", "in_r²SCAN": {"guest's_neighbours_within_1.25_times_its_shortest_bonds_A": {"Rh": [2.66, 2.66, 2.67, 2.67, 2.67, 2.67, 2.67, 2.69, 2.69, 2.69, 2.69, 2.69]}, "widening_over_the_clean_boundary_A": 0.03, "grains'_slide_from_the_start_A": 0.01, "largest_change_in_a_distance_under_3.5_A_from_the_start_A": 0.05, "guest's_Bader_charge_e": 1.16}, "notes_on_the_results": {"doubts": ["In r²SCAN and PBEsol and LAK this cell or the clean one lacks the second, refined self-consistent run, so their difference is less sure."]}}, {"guests_per_nm2": 5.33, "guests'_spacing_along_their_rows_and_between_those_A": [4.7, 4.0], "doubts": ["Some of these results are doubtful; see the notes after them."], "results": {"r²SCAN": {"specific_resistance_fOhm_m2": 0.331, "conductance_per_fOhm_m2": 1.277, "perfect_crystal's_ballistic_conductance_per_fOhm_m2": 2.21, "percent_of_channels_reflected": 42.3, "program's_estimate_of_the_k_sum's_error_in_the_conductance_percent": 0.9}, "PBEsol": {"specific_resistance_fOhm_m2": 0.326, "conductance_per_fOhm_m2": 1.282, "perfect_crystal's_ballistic_conductance_per_fOhm_m2": 2.2, "percent_of_channels_reflected": 41.8, "program's_estimate_of_the_k_sum's_error_in_the_conductance_percent": 0.8}, "LAK": {"specific_resistance_fOhm_m2": 0.345, "conductance_per_fOhm_m2": 1.26, "perfect_crystal's_ballistic_conductance_per_fOhm_m2": 2.23, "percent_of_channels_reflected": 43.5, "program's_estimate_of_the_k_sum's_error_in_the_conductance_percent": 0.9}}, "clean_boundary's_specific_resistance_fOhm_m2": {"r²SCAN": 0.0737, "PBEsol": 0.0779, "LAK": 0.0672}, "added_resistance_fOhm_m2": {"r²SCAN": 0.258, "PBEsol": 0.248, "LAK": 0.278}, "added_as_percent_of_the_clean": {"r²SCAN": 350, "PBEsol": 319, "LAK": 413}, "agreement": "All 3 methods with a value have it raise the resistance, by 319% to 413%.", "in_r²SCAN": {"guest's_neighbours_within_1.25_times_its_shortest_bonds_A": {"Rh": [2.66, 2.66, 2.66, 2.69, 2.69, 2.69, 2.69, 2.69, 2.69, 2.69, 2.69, 2.69]}, "widening_over_the_clean_boundary_A": 0.03, "grains'_slide_from_the_start_A": 0.0, "largest_change_in_a_distance_under_3.5_A_from_the_start_A": 0.04, "guest's_Bader_charge_e": 1.15}, "notes_on_the_results": {"doubts": ["In r²SCAN and PBEsol and LAK this cell or the clean one lacks the second, refined self-consistent run, so their difference is less sure."]}}], "the_boundary": {"about": "In r²SCAN, for the clean boundary in the periodic bicrystal. A bond joins atoms within 3.24 Å. An atom is disturbed if its neighbours lie, as a root mean square, over a tenth of the shortest bond from their places in either grain. So small an energy is sensitive to the k-points. ", "lattice_constants_A": [3.801, 3.801, 3.801], "energy_J_m2": 0.133, "excess_volume_A3_per_A2": 0.0, "repeat's_area_A2": 6.3, "the_boundary's_plane_is": "a mirror", "disturbed_atoms_per_nm2": 16.0, "net_bonds_missing_per_nm2": 0.0, "shortest_distances_A": {"bicrystal": {"Rh–Rh": 2.68}, "bulk": {"Rh–Rh": 2.69}}}, "structure_at_5.33_guests_per_nm2": {"guest's_place_among_the_atoms_between_counted_from_0": 11, "repeat_in_the_plane_A": [[4.0312, 2.3274, 0.0], [-4.0312, 2.3274, 0.0]], "lower_crystal": {"fills_the_heights_below_A": 3.282, "vectors_A": [[1.3437, -2.3274, 0.0], [2.6874, 0.0, 0.0], [1.3437, -0.7758, 2.1943]], "atoms_A": [["Rh", 0.67, 3.492, 6.574]]}, "atoms_between_A": [["Rh", 3.357, 1.941, 4.38], ["Rh", -2.018, 1.941, 4.391], ["Rh", 0.67, 1.941, 4.379], ["Rh", -2.017, 3.485, 6.573], ["Rh", -0.68, 1.169, 6.573], ["Rh", 0.677, 3.496, 6.573], ["Rh", -0.686, 2.709, 8.801], ["Rh", 2.014, 2.731, 8.801], ["Rh", -3.348, 2.709, 8.801], ["Rh", 3.358, 1.941, 10.974], ["Rh", 0.67, 1.941, 10.974], ["W", -2.017, 1.941, 11.008], ["Rh", 0.663, 3.488, 13.167], ["Rh", 2.014, 1.173, 13.167], ["Rh", -0.667, 1.161, 13.167], ["Rh", -2.017, 1.941, 15.382], ["Rh", 3.358, 1.941, 15.388], ["Rh", 0.67, 1.941, 15.388], ["Rh", -0.675, 2.716, 17.572], ["Rh", 2.014, 2.718, 17.572], ["Rh", 0.672, 0.388, 17.572], ["Rh", 0.67, 3.492, 19.766], ["Rh", 2.014, 1.165, 19.766], ["Rh", -0.674, 1.165, 19.766], ["Rh", 3.358, 1.941, 21.961], ["Rh", 0.67, 1.941, 21.961], ["Rh", -2.017, 1.941, 21.961]], "upper_crystal": {"fills_the_heights_above_A": 23.064, "vectors_A": [[-1.3437, 2.3274, 0.0], [-2.6874, 0.0, 0.0], [-1.3437, 0.7758, 2.1943]], "atoms_A": [["Rh", 0.67, 3.492, 19.773]]}}, "run_times": ["r²SCAN relaxation between two leads, in our DFT code, 2 runs (15 to 45 atoms): 10 to 86 s each on 16 vCPUs (AMD EPYC).", "r²SCAN relaxation of a bicrystal and its third vector, in our DFT code, 2 runs (144 atoms): 47 to 123 s each on 32 vCPUs (AMD EPYC, AMD EPYC 9755).", "r²SCAN relaxation between two leads, in our DFT code, 2 runs (75 to 180 atoms): 72 to 921 s each on 32 vCPUs (AMD EPYC, Intel Xeon).", "r²SCAN transmission in our DFT code, in which at least one calculation stopped for want of memory (276 atoms): 729 s on 32 vCPUs (AMD EPYC).", "r²SCAN transmission in our DFT code (276 atoms): 580 s on one H100.", "PBEsol transmission in our DFT code, 2 runs (115 to 276 atoms): 953 to 13,447 s each on 32 vCPUs (AMD EPYC, Intel Xeon).", "LAK transmission in our DFT code, in which at least one calculation stopped for want of memory: 415 s on 32 vCPUs (AMD EPYC).", "LAK transmission in our DFT code (276 atoms): 577 s on one H100.", "r²SCAN transmission in our DFT code, 2 runs (23 to 69 atoms): 173 to 1,590 s each on 16 vCPUs (AMD EPYC 9755, Intel Xeon).", "PBEsol transmission in our DFT code, 2 runs (23 to 69 atoms): 87 to 1,499 s each on 16 vCPUs (AMD EPYC, Intel Xeon).", "LAK transmission in our DFT code, 2 runs (23 to 69 atoms): 253 to 757 s each on 16 vCPUs (AMD EPYC, Intel Xeon 6975P-C).", "r²SCAN relaxation of a bicrystal and its third vector, in our DFT code, 4 runs (36 to 60 atoms): 12 to 246 s each on 16 vCPUs (AMD EPYC, Intel Xeon, Intel Xeon 6975P-C).", "r²SCAN transmission in our DFT code (115 atoms): 1,029 s on 32 vCPUs (AMD EPYC).", "LAK transmission in our DFT code (115 atoms): 2,250 s on 32 vCPUs (Intel Xeon)."]}